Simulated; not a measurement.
{"formula": "PaMn2Si2C", "space_group": "P4/mmm", "property": "orbital make-up of the electronic states", "method": {"name": "r²SCAN, with Löwdin's projections of the states", "program": "our DFT code", "known_error": "In our tests on 61 crystals, our DFT code and VASP agreed within 0.05 eV on a centre and 1 point on a share nine times in ten, but another choice of orbitals often changes a share by 10 to 60% of itself, and typically moves a centre by 0.1 eV, or by 0.3 for an early metal's d and 0.7 for a metal's p."}, "notes": ["Our DFT code projects the states on free atoms' orbitals, made orthogonal by Löwdin's method, and our own script averages over energy, so counts and shares are approximate.", "A shell's centre is the mean energy of the middle 80% of its filled states, over all its element's atoms, and its marks are the means around their 10% and 90% points. Its count includes its share of the bonds, so a formally empty shell has one too.", "Energies are from the Fermi level, and states are counted down to −12 eV, or −17 for Pa 6d, Si 3p and C 2p. A shell may have gaps between its marks, so its centre is a mean and needn't be a level. Weight in a distant band can pull a mark far out, and the centre too.", "In reality the 5f states of Pa are much changed by spin–orbit coupling and by correlation, which are left out, so their figures are only a rough guide.", "Densities of states are of both spins, and are converged to about 5%, except beside narrow peaks and in dips. Those at the Fermi level are averaged over about 0.1 eV, so beside a steep edge they take in its tail.", "The rest of the states lies in shells that aren't named, such as most elements' outer s, or in no orbital, as between the atoms. Most metals' empty p shells aren't projected on, so their neighbours' counts and shares take in part of that weight.", "The d shell of Pa is wide enough to take in part of the neighbours' states, so its weight in the filled states and at the Fermi level can be too high.", "The remaining notes are on the crystal's structure and ground state.", "Few compounds of Pa have been made, so a missing competing phase is likelier than usual.", "DFT can miss strong correlation in the 5f bands of protactinium, so the real states at the Fermi level may be quite different.", "r²SCAN can give a metal moments that are too large, or that the real one lacks, and can choose the wrong order."], "caution": "The crystal's structure or ground state is in some doubt; see the notes after the results.", "values": {"filled_shells": {"Pa 6d": {"electrons_per_atom": 3.3, "centre_eV": null, "lower_mark_eV": null, "upper_mark_eV": -0.7}, "Pa 5f": {"electrons_per_atom": 1.7, "centre_eV": -1.42, "lower_mark_eV": -4.7, "upper_mark_eV": -0.2}, "Mn 3d": {"electrons_per_atom": 5.7, "centre_eV": -2.78, "lower_mark_eV": -5.3, "upper_mark_eV": -0.7}, "Si 3p": {"electrons_per_atom": 2.8, "centre_eV": -3.87, "lower_mark_eV": -7.7, "upper_mark_eV": -1.4}, "C 2p": {"electrons_per_atom": 3.3, "centre_eV": -4.22, "lower_mark_eV": -6.3, "upper_mark_eV": -1.4}}, "states_at_the_fermi_level_per_eV_per_atom": 0.59, "mean_states_per_eV_per_atom_in_ranges_from_the_fermi_level": {"−1.5 to 0 eV": 0.66, "−0.3 to 0 eV": 0.49, "0 to 0.3 eV": 0.68, "0 to 1.5 eV": 1.38}, "shares_at_the_fermi_level_percent": {"Mn 3d": 38, "Pa 5f": 36, "Si 3p": 9, "Pa 6d": 8, "C 2p": 3, "the rest": 6}, "states_at_the_fermi_level_per_eV_per_atom_of_its_element": {"Pa 6d": 0.27, "Pa 5f": 1.28, "Mn 3d": 0.68, "Si 3p": 0.16, "C 2p": 0.1}}, "structure": {"cell": {"a": 3.998, "c": 5.166}, "sites": [["Pa", "1a", 0, 0, 0], ["Mn", "2e", 0, 0.5, 0.5], ["Si", "2h", 0.5, 0.5, 0.2245], ["C", "1b", 0, 0, 0.5]], "relaxed_in": "r²SCAN", "starting_structure": "a calculated one from the Alexandria database"}, "ground_state": {"method": "r²SCAN", "program": "our DFT code", "energy_above_hull_meV_per_atom": 4, "magnetic_order": "antiferromagnetic"}, "notes_on_the_results": {"notes": ["Part of Pa 6d lies far down, among the s bands, which pull its lower mark down to −9.9 eV, and can pull its centre too, which comes out at −3.90 eV, so neither is given as a value.", "Within 1.5 eV of the Fermi level the density of states, per eV and atom and averaged over about 0.1 eV, is highest (2.20) at +1.20 eV. Within 1.5 eV of the Fermi level it is lowest (0.45) at −0.15 eV.", "The remaining notes are on the crystal's structure and ground state.", "In its magnetic order, a distortion strains the crystal by up to 0.3%, which is averaged out in the structure that is given."]}, "run_times": {"this_property": ["Our DFT code, r²SCAN single point with density of states (12 atoms, 294 k-points, 1,872-point k-mesh for the density of states, spin-polarised): 75 s on 16 vCPUs (Intel Xeon)."]}}